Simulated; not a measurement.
{"formula": "C7H10O6", "space_group": "P2_1", "property": "Bader charges", "method": {"name": "r²SCAN+rVV10, with Bader's analysis of the density", "program": "our DFT code", "known_error": "In our tests on over 100 crystals, our DFT code's and VASP's mean charges of an element differed by 0.01 e in the median, and by about 0.3 e at most, in perchlorates, where our DFT code's match a calculation with all the electrons."}, "notes": ["Sites are numbered by element in the order of the structure's list, and are given only where an element's atoms differ by 0.05 e or more.", "A Bader charge is not an oxidation state: in a salt it's usually smaller, and in an alloy it also counts how the atoms share the space.", "Our own script averages the atoms' charges, and gives any maximum of the density on a bond between two like atoms of a non-metal or metalloid to those atoms.", "The remaining notes are on the crystal's structure and ground state.", "In a crystal of molecules, the gap in r²SCAN+rVV10 was typically 35 to 45% narrower than by G₀W₀ in our tests."], "caution": "The crystal's structure or ground state is in some doubt; see the notes after the results.", "structure": {"cell": {"a": 6.515, "b": 5.232, "c": 11.055, "beta": 85.73}, "sites": [["C", "2a", -0.0215, 0, 0.2761], ["C", "2a", 0.1059, 0.3627, 0.8285], ["C", "2a", 0.1364, 0.824, 0.5865], ["C", "2a", 0.233, 0.5224, 0.911], ["C", "2a", 0.3194, 0.9264, 0.5132], ["C", "2a", 0.4385, 0.2097, 0.8028], ["C", "2a", 0.4549, 0.4725, 0.8591], ["H", "2a", 0.0202, 0.7688, 0.1189], ["H", "2a", 0.0503, 0.8632, 0.3343], ["H", "2a", 0.0919, 0.1417, 0.2424], ["H", "2a", 0.1907, 0.7239, 0.9096], ["H", "2a", 0.2789, 0.5214, 0.0857], ["H", "2a", 0.2856, 0.118, 0.4823], ["H", "2a", 0.3497, 0.8013, 0.4347], ["H", "2a", 0.3292, 0.1361, 0.0528], ["H", "2a", 0.4549, 0.9238, 0.5653], ["H", "2a", 0.4924, 0.6081, 0.7849], ["O", "2a", 0.0377, 0.404, 0.4137], ["O", "2a", 0.1885, 0.6239, 0.6553], ["O", "2a", 0.1998, 0.421, 1.0305], ["O", "2a", 0.2441, 0.1565, 0.7827], ["O", "2a", 0.3948, 0.9673, 0.0568], ["O", "2a", 0.4222, 0.5603, 0.221]], "relaxed_in": "r²SCAN+rVV10", "starting_structure": "a measured one from the Crystallography Open Database"}, "values": {"mean_charges_e": {"C": 0.74, "H": 0.19, "O": -1.19}, "charges_of_unlike_sites_e": {"C1": 0.46, "C2": 0.4, "C3": 1.63, "C4": 0.51, "C5": -0.04, "C6": 1.65, "C7": 0.55, "H1": 0.1, "H2": 0.09, "H3": 0.08, "H4": 0.08, "H5": 0.63, "H6": 0.08, "H7": 0.06, "H8": 0.63, "H9": 0.06, "H10": 0.11, "O1": -1.24, "O2": -1.15, "O3": -1.17, "O4": -1.12, "O5": -1.19, "O6": -1.24}, "mean_basin_volumes_Å3": {"C": 6.6, "H": 5.0, "O": 15.2}}, "ground_state": {"method": "r²SCAN+rVV10", "program": "our DFT code", "energy_above_hull_meV_per_atom": 199, "magnetic_order": "none"}, "notes_on_the_results": {"notes": ["The remaining notes are on the crystal's structure and ground state.", "The crystal's relaxation moved far from the starting structure.", "Its volume ends 10% smaller and its cell's c ends 16% shorter than in the measured structure from which it began. The calculation leaves out thermal and zero-point expansion."]}, "run_times": {"this_property": ["Our DFT code, r²SCAN+rVV10 single point with Bader charges (46 atoms, 108 k-points): 16 s on 16 vCPUs (AMD EPYC)."]}}